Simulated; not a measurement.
{"series": "Core levels after adsorption of SiH2 on the close-packed faces of bare metals", "what_changes": "the metal", "about": "These values are gathered from the members' own records, and the series may have further members that aren't given here. A pair of members is compared in the methods that have both. The methods disagree on it if two put it in opposite orders, each by more than any stated margin, and it's otherwise too close to tell if one is within that margin. Signs are counted likewise. A percentage is null where the mean size is within the margin. Agreement between methods doesn't show that they're right.", "quantities": [{"quantity": "Si 2p3/2 binding energy from the Fermi level, in eV", "methods_and_checks": ["Plane-wave PAW DFT in VASP 6.6.1, as the difference of total energies with and without a core hole, corrected on a surface for the hole's periodic images. Each functional takes the same structure, which r²SCAN+rVV10 in our DFT code relaxed, mostly from a learned potential's proposal. Each element's binding energies are tied to one measured line, so the functionals' agreement on their size shows little, and it's their changes between members that test them. The runs have a frozen core, and on our test molecules r²SCAN's 2p shifts of Al, Si, P and S were on average 6 to 7% larger than all-electron PySCF's, by up to 0.6 eV, and some metals' were off by as large a share or more. A small shift whose initial- and final-state parts nearly cancel can be off by a larger one. A member with unlike atoms of an element gives the sort that its note names. Unless the quantity names an element, that atom can be of another element from one member to the next, as the one that binds comes first. Outside metals each face has its own zero, its vacuum level, so a change of binding energy between faces includes that of their potentials, and spectra wouldn't show it as it stands. Members can differ in their site and coverage, and their own records have the known errors."], "members": [{"member": "bare Mo(110)", "note": "2p3/2 of Si in SiH2, bonded to 2 H, and to 4 Mo of the surface; its sort is unchecked against measurements", "r²SCAN": 99.1, "RPBE": 99.19, "PBEsol": 99.28}, {"member": "bare Ru(0001)", "note": "2p3/2 of Si in SiH2, bonded to 2 H, and to 3 Ru of the surface; its own record has a doubt; its sort is unchecked against measurements", "r²SCAN": 99.18, "RPBE": 99.25, "PBEsol": 99.32}, {"member": "bare Rh(111)", "note": "2p3/2 of Si in SiH2, bonded to 2 H, and to 3 Rh of the surface; its own record has a doubt; its sort is unchecked against measurements", "r²SCAN": 99.0, "RPBE": 99.08, "PBEsol": 99.2}], "agreement": {"margin": 0.1, "all methods": {"on_each_member's_sign": {"agree": 3, "disagree": 0}, "on_each_pair's_order": {"agree": 1, "disagree": 0, "too_close_to_tell": 2}}, "RPBE against r²SCAN": {"on_each_member's_sign": {"agree": 3, "disagree": 0}, "on_each_pair's_order": {"agree": 1, "disagree": 0, "too_close_to_tell": 2}, "mean_difference": 0.08, "mean_absolute_difference_as_percent_of_the_mean_size": 0.1, "mean_absolute_difference_in_changes_between_members_as_percent_of_their_mean_size": 11.1}, "PBEsol against r²SCAN": {"on_each_member's_sign": {"agree": 3, "disagree": 0}, "on_each_pair's_order": {"agree": 1, "disagree": 0, "too_close_to_tell": 2}, "mean_difference": 0.173, "mean_absolute_difference_as_percent_of_the_mean_size": 0.2, "mean_absolute_difference_in_changes_between_members_as_percent_of_their_mean_size": 33.3}}}, {"quantity": "shift from free SiH2's Si bonded to 2 H, in eV", "methods_and_checks": ["Plane-wave PAW DFT in VASP 6.6.1, as the difference of total energies with and without a core hole, corrected on a surface for the hole's periodic images. Each functional takes the same structure, which r²SCAN+rVV10 in our DFT code relaxed, mostly from a learned potential's proposal. Each element's binding energies are tied to one measured line, so the functionals' agreement on their size shows little, and it's their changes between members that test them. The runs have a frozen core, and on our test molecules r²SCAN's 2p shifts of Al, Si, P and S were on average 6 to 7% larger than all-electron PySCF's, by up to 0.6 eV, and some metals' were off by as large a share or more. A small shift whose initial- and final-state parts nearly cancel can be off by a larger one. A member with unlike atoms of an element gives the sort that its note names. Unless the quantity names an element, that atom can be of another element from one member to the next, as the one that binds comes first. Outside metals each face has its own zero, its vacuum level, so a change of binding energy between faces includes that of their potentials, and spectra wouldn't show it as it stands. Members can differ in their site and coverage, and their own records have the known errors."], "members": [{"member": "bare Mo(110)", "note": "2p3/2 of Si in SiH2, bonded to 2 H, and to 4 Mo of the surface; counted from free SiH2's Si bonded to 2 H; its sort is unchecked against measurements", "r²SCAN": -4.55, "RPBE": -4.66, "PBEsol": -4.4}, {"member": "bare Ru(0001)", "note": "2p3/2 of Si in SiH2, bonded to 2 H, and to 3 Ru of the surface; counted from free SiH2's Si bonded to 2 H; its own record has a doubt; its sort is unchecked against measurements", "r²SCAN": -4.06, "RPBE": -4.18, "PBEsol": -3.92}, {"member": "bare Rh(111)", "note": "2p3/2 of Si in SiH2, bonded to 2 H, and to 3 Rh of the surface; counted from free SiH2's Si bonded to 2 H; its own record has a doubt; its sort is unchecked against measurements", "r²SCAN": -4.14, "RPBE": -4.24, "PBEsol": -3.93}], "agreement": {"margin": 0.1, "all methods": {"on_each_member's_sign": {"agree": 3, "disagree": 0}, "on_each_pair's_order": {"agree": 2, "disagree": 0, "too_close_to_tell": 1}}, "RPBE against r²SCAN": {"on_each_member's_sign": {"agree": 3, "disagree": 0}, "on_each_pair's_order": {"agree": 2, "disagree": 0, "too_close_to_tell": 1}, "mean_difference": -0.11, "mean_absolute_difference_as_percent_of_the_mean_size": 2.6, "mean_absolute_difference_in_changes_between_members_as_percent_of_their_mean_size": 4.1}, "PBEsol against r²SCAN": {"on_each_member's_sign": {"agree": 3, "disagree": 0}, "on_each_pair's_order": {"agree": 2, "disagree": 0, "too_close_to_tell": 1}, "mean_difference": 0.167, "mean_absolute_difference_as_percent_of_the_mean_size": 3.9, "mean_absolute_difference_in_changes_between_members_as_percent_of_their_mean_size": 14.3}}}, {"quantity": "shift from the substrate's own line, of a surface atom that the species has changed, in eV", "methods_and_checks": ["Plane-wave PAW DFT in VASP 6.6.1, as the difference of total energies with and without a core hole, corrected on a surface for the hole's periodic images. Each functional takes the same structure, which r²SCAN+rVV10 in our DFT code relaxed, mostly from a learned potential's proposal. Each element's binding energies are tied to one measured line, so the functionals' agreement on their size shows little, and it's their changes between members that test them. The runs have a frozen core, and on our test molecules r²SCAN's 2p shifts of Al, Si, P and S were on average 6 to 7% larger than all-electron PySCF's, by up to 0.6 eV, and some metals' were off by as large a share or more. A small shift whose initial- and final-state parts nearly cancel can be off by a larger one. A member with unlike atoms of an element gives the sort that its note names. Unless the quantity names an element, that atom can be of another element from one member to the next, as the one that binds comes first. Outside metals each face has its own zero, its vacuum level, so a change of binding energy between faces includes that of their potentials, and spectra wouldn't show it as it stands. Members can differ in their site and coverage, and their own records have the known errors."], "members": [{"member": "bare Mo(110)", "note": "3d5/2 of surface Mo bonded to H and 10 Mo, and to Si of the species; its sort is unchecked against measurements", "r²SCAN": -0.28, "RPBE": -0.28, "PBEsol": -0.29}, {"member": "bare Ru(0001)", "note": "3d5/2 of surface Ru bonded to 9 Ru, and to Si of the species; its own record has a doubt; its sort is unchecked against measurements", "r²SCAN": -0.4, "RPBE": -0.39, "PBEsol": -0.39}, {"member": "bare Rh(111)", "note": "3d5/2 of surface Rh bonded to 9 Rh, and to Si of the species; its own record has a doubt; its sort is unchecked against measurements", "r²SCAN": -0.23, "RPBE": -0.26, "PBEsol": -0.28}], "agreement": {"margin": 0.1, "all methods": {"on_each_member's_sign": {"agree": 3, "disagree": 0}, "on_each_pair's_order": {"agree": 1, "disagree": 0, "too_close_to_tell": 2}}, "RPBE against r²SCAN": {"on_each_member's_sign": {"agree": 3, "disagree": 0}, "on_each_pair's_order": {"agree": 2, "disagree": 0, "too_close_to_tell": 1}, "mean_difference": -0.00667, "mean_absolute_difference_as_percent_of_the_mean_size": 4.4, "mean_absolute_difference_in_changes_between_members_as_percent_of_their_mean_size": 23.5}, "PBEsol against r²SCAN": {"on_each_member's_sign": {"agree": 3, "disagree": 0}, "on_each_pair's_order": {"agree": 1, "disagree": 0, "too_close_to_tell": 2}, "mean_difference": -0.0167, "mean_absolute_difference_as_percent_of_the_mean_size": 7.7, "mean_absolute_difference_in_changes_between_members_as_percent_of_their_mean_size": 35.3}}}]}